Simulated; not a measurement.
{"formula": "K2C2", "space_group": "I4_1/acd", "property": "Bader charges", "method": {"name": "r²SCAN, with Bader's analysis of the density", "program": "our DFT code", "known_error": "In our tests on over 100 crystals, our DFT code's and VASP's mean charges of an element differed by 0.01 e in the median, and by about 0.3 e at most, in perchlorates, where our DFT code's match a calculation with all the electrons."}, "notes": ["A Bader charge is not an oxidation state: in a salt it's usually smaller, and in an alloy it also counts how the atoms share the space.", "Our own script averages the atoms' charges, and gives any maximum of the density on a bond between two like atoms of a non-metal or metalloid to those atoms.", "The remaining notes are on the crystal's structure and ground state.", "The gap in r²SCAN is typically 20 to 30% too narrow, by our tests."], "values": {"mean_charges_e": {"K": 0.81, "C": -0.81}, "mean_basin_volumes_Å3": {"K": 23.3, "C": 25.0}}, "structure": {"origin_choice": 2, "cell": {"a": 7.609, "c": 14.548}, "sites": [["K", "16e", 0.1914, 0, 0.25], ["C", "16f", 0.0584, 0.3084, 0.125]], "relaxed_in": "r²SCAN", "starting_structure": "a calculated one from the Materials Project"}, "ground_state": {"method": "r²SCAN", "program": "our DFT code", "energy_above_hull_meV_per_atom": 164, "magnetic_order": "none"}, "notes_on_the_results": {"notes": ["The basins leave out 8% of the cell, where the density is under 0.001 electrons per bohr³."]}, "run_times": {"this_property": ["Our DFT code, r²SCAN single point with Bader charges (16 atoms, 5×5×5 k-mesh): 16 s on 4 vCPUs (AMD EPYC)."]}}